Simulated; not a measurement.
{"formula": "C13H9BrF3N", "space_group": "P2_1/m", "property": "relaxed structure and formation energy", "method": {"name": "r²SCAN+rVV10", "program": "dft", "known_error": "On molecular and organic crystals with hydrogen in our tests, none with a Hubbard U, it put 14 formation energies 0.1 eV per atom below their measured enthalpies, and made volumes 5% too small, on average. Its competing phases and elements may have used any of our builds. Put on one zero, their energies agreed within 0.13 meV per atom in nine of ten, but about one magnetic run in fifty ended in another state."}, "notes": ["The hull is built from a list of measured and predicted phases of these elements, in the same method. Most of those were relaxed by a learned potential and then loosely by DFT, which in a few left the potential's cell as it was.", "The formation energy leaves out zero-point energy, which matters with so much hydrogen.", "The cohesive energy is relative to free atoms, and not to free molecules.", "An organic compound can lie far above the hull and still keep, since its bonds change only over high barriers.", "The groups are judged by their atoms' distances, and leave out bonds to metals.", "A label such as C1 counts that element's sites, in the structure's order.", "The formation energy is relative to graphite, H₂ molecules, N₂ molecules, solid Br₂ and F₂ molecules.", "Our list of phases has no other structure of this formula, so none was compared.", "In a crystal of molecules, the gap in r²SCAN+rVV10 was typically 35 to 45% narrower than by G₀W₀ in our tests."], "structure": {"cell": {"a": 7.651, "b": 6.857, "c": 10.684, "beta": 104.66}, "sites": [["C", "2e", 0.018, 0.25, 0.305], ["C", "2e", 0.0709, 0.25, 0.1873], ["C", "2e", 0.0962, 0.25, 0.5256], ["C", "2e", 0.0975, 0.25, 0.7522], ["C", "2e", 0.2219, 0.25, 0.6584], ["C", "2e", 0.6243, 0.25, 0.9386], ["C", "2e", 0.7025, 0.25, 0.179], ["C", "2e", 0.7593, 0.25, 0.067], ["C", "2e", 0.7808, 0.25, 0.4199], ["C", "2e", 0.8294, 0.25, 0.3001], ["C", "2e", 0.8992, 0.25, 0.6692], ["C", "2e", 0.9136, 0.25, 0.5327], ["C", "2e", 0.9448, 0.25, 0.0704], ["H", "2e", 0.2141, 0.25, 0.1928], ["H", "2e", 0.56, 0.25, 0.1753], ["H", "2e", 0.9868, 0.25, -0.0192], ["H", "4f", 0.1238, 0.1223, 0.8149], ["H", "4f", 0.1769, 0.6227, 0.3125], ["H", "4f", 0.3111, 0.123, 0.6706], ["N", "2e", 0.1492, 0.25, 0.418], ["Br", "2e", 0.5353, 0.25, 0.4242], ["F", "2e", 0.4529, 0.25, 0.9488], ["F", "4f", 0.357, 0.5922, 0.1332]], "relaxed_in": "r²SCAN+rVV10", "before_relaxation": {"source": "a measured one from the Crystallography Open Database", "space_group": "P2_1/m", "cell": {"a": 7.731, "b": 7.195, "c": 10.886, "beta": 104.56}, "sites": [["C", "2e", 0.0163, 0.25, 0.3032], ["C", "2e", 0.0688, 0.25, 0.1894], ["C", "2e", 0.0934, 0.25, 0.5194], ["C", "2e", 0.0951, 0.25, 0.7404], ["C", "2e", 0.2179, 0.25, 0.6508], ["C", "2e", 0.632, 0.25, 0.9455], ["C", "2e", 0.7073, 0.25, 0.18], ["C", "2e", 0.764, 0.25, 0.0717], ["C", "2e", 0.7841, 0.25, 0.4164], ["C", "2e", 0.8312, 0.25, 0.2998], ["C", "2e", 0.8999, 0.25, 0.6609], ["C", "2e", 0.9134, 0.25, 0.5264], ["C", "2e", 0.9452, 0.25, 0.0761], ["H", "2e", 0.1897, 0.25, 0.1914], ["H", "2e", 0.5855, 0.25, 0.1753], ["H", "2e", 0.982, 0.25, 0.0011], ["H", "4f", 0.1176, 0.1407, 0.7943], ["H", "4f", 0.1627, 0.6403, 0.3213], ["H", "4f", 0.2933, 0.1403, 0.6637], ["N", "2e", 0.1471, 0.25, 0.4151], ["Br", "2e", 0.5421, 0.25, 0.4213], ["F", "2e", 0.4663, 0.25, 0.9526], ["F", "4f", 0.3483, 0.6047, 0.1238]]}}, "values": {"formation_energy_eV_per_atom": -0.286, "energy_above_hull_meV_per_atom": 244, "cohesive_energy_eV_per_atom": 5.11, "band_gap_eV": 2.97, "gap_is_direct": false, "least_direct_gap_eV": 3.0, "density_g_per_cm3": 1.94, "volume_Å3_per_atom": 10.04, "magnetic_order": "none", "covalent_groups_of_non_metals_per_formula_unit": {"C13H9BrF3N": 1}, "dimensions_of_bonding": 0, "is_polar": false, "nearest_neighbours_Å": {"C–H": 1.08, "C–N": 1.31, "C–F": 1.34, "C–C": 1.37, "C–Br": 1.89}, "neighbours": {"C1 and C3": "1 N at 1.31 to 1.36 Å and 2 C at 1.41 to 1.50 Å", "C2, C7 and C13": "1 H at 1.08 Å and 2 C at 1.37 to 1.41 Å (C–C–C 120 to 121°)", "C4, C5 and C11": "2 H at 1.09 Å (106 to 107° apart) and 2 C at 1.49 to 1.55 Å (C–C–C 105 to 108°)", "C6": "3 F (1 at 1.34 and 2 at 1.35 Å) and 1 C at 1.49 Å", "C8, C10 and C12": "3 C at 1.37 to 1.49 Å", "C9": "2 C at 1.37 and 1.42 Å (119° apart) and 1 Br at 1.89 Å", "H1, H2, H3, H4, H5 and H6": "1 C at 1.08 to 1.09 Å", "N": "2 C at 1.31 and 1.36 Å (117° apart)", "Br": "1 C at 1.89 Å", "F1 and F2": "1 C at 1.34 to 1.35 Å"}, "lowest_mixture_of_other_formulas": [{"formula": "C", "share_of_atoms": 0.463}, {"formula": "HF", "space_group": "Cmc2_1", "share_of_atoms": 0.222, "formation_energy_eV_per_atom": -1.678, "structure_is_from": "our own calculations"}, {"formula": "NH4Br", "space_group": "P-43m", "share_of_atoms": 0.222, "formation_energy_eV_per_atom": -0.6, "structure_is_from": "the Materials Project"}, {"formula": "CH4", "space_group": "I-43m", "share_of_atoms": 0.093, "formation_energy_eV_per_atom": -0.258, "structure_is_from": "the Materials Project"}], "energy_above_that_mixture_meV_per_atom": 244}, "measured": ["Measured at 295 K: a = 7.731 Å, b = 7.195 Å, c = 10.886 Å and β = 104.56° (Wang et al., Organic Letters, 2013; COD 1512335). The relaxed volume is 7.5% smaller. In the measured cell, the relaxed fractional coordinates put every atom but H within 0.14 Å of its measured place, and every H within 0.26 Å. A measured place of H is often rough, above all where it was found with X-rays, which hardly see H and put it too near the atom that it is bonded to. One C atom's 3 nearest F in the measured crystal lie at a mean of 1.31 Å, and in the relaxed one the same atoms lie at a mean of 1.35 Å. Either the calculation or the measurement may be at fault, since published coordinates are often much less sure than the cell."], "notes_on_the_results": {"notes": ["DFT reaches this structure both by itself and after a learned potential has taken the relaxation's first steps. No distortion of lower symmetry was looked for, except any that an order of spins or orbitals brings, so the crystal may be unstable against one.", "Its volume ends 7% smaller than in the measured structure from which it began. The calculation leaves out thermal and zero-point expansion.", "The strongest bonds, judged by their lengths, form separate C₁₃H₉NBrF₃ groups, and the shortest contact between those is H–H at 2.44 Å. Between atoms other than H it is N–Br at 2.94 Å.", "No moments survive from a start with parallel spins.", "The band gap is indirect, from a point near k = (0.37, 0, 0.3) to Γ. The least direct gap lies at Γ. Here k is in the reciprocal axes of the conventional cell."]}, "run_times": {"relaxation_and_ground_state": ["The learned potential PET-MAD, first guess at the structure, which DFT may not use (54 atoms): 60 s on 4 vCPUs (AMD EPYC).", "r²SCAN+rVV10 single point, 2 runs (54 atoms, 18 k-points, spin-polarised): 12 s each on 16 vCPUs (AMD EPYC).", "r²SCAN+rVV10 relaxation, 5 runs (54 atoms): from 9 s (18 k-points, 2 steps) to 24 s (18 k-points, 12 steps) on 16 vCPUs (AMD EPYC), summing to 74 s.", "r²SCAN+rVV10 single point with band energies, 2 runs (54 atoms, 18 k-points): 14 s (bands at 26 k-points) and 19 s (bands at 69 k-points) on 16 vCPUs (AMD EPYC).", "Together these used 39 vCPU-minutes."]}}